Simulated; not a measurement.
{"formula": "Rb2PaPu2Se6", "space_group": "C2/m", "property": "effective masses", "method": {"name": "r²SCAN+rVV10 without spin–orbit coupling or phonons, as the bare bands' conductivity masses, averaged over each edge's carriers at 300 K", "program": "The DFT code and BoltzTraP2 26.3.1"}, "notes": ["A carrier's mass is the harmonic mean over directions.", "The distance to the next band is the least at one k-point, among the states within 0.1 eV of the edge.", "The moments are held in their order, which a real crystal may have lost at 300 K. Another order, even of nearly the same energy, can halve or double a heavy mass.", "Values are capped at 50 mₑ. A heavier mass is only rough, and the interpolation's noise can make it far too light.", "In reality an actinide's 5f bands are much changed by spin–orbit coupling and by correlation, which are left out, so the figures for any edge that is made of them are only a rough guide.", "The remaining notes are on the crystal's structure and ground state.", "Few compounds of Pa have been made, so a missing competing phase is likelier than usual.", "A partly filled 5f shell has several states in r²SCAN, and a calculation can end in one that is up to 0.1 eV per atom above the lowest, with another gap and another ranking of the magnetic orders.", "The ground state's moments on protactinium and plutonium are the spins alone, without the orbital moments that spin–orbit coupling brings. The real moments on protactinium and plutonium, and their order, may be quite different, or they may vanish.", "r²SCAN puts the filled 5f levels of protactinium and plutonium too high and the empty ones too low, so the real gap may be much wider than r²SCAN's.", "r²SCAN+rVV10 can choose the wrong magnetic order, or give one to a crystal that really has none."], "caution": "Some of these results are doubtful; see the notes after them.", "values": {"electron_mass_mₑ": 24, "electron_masses_by_direction_mₑ": {"along a": 13, "along b": 21, "normal to the ab plane": "over 50"}, "electron_density_of_states_mass_mₑ": 12, "effective_density_of_conduction_states_at_300_K_per_cm3": 1e+21, "distance_to_the_next_conduction_band_of_its_spin_eV": 0.0, "hole_mass_mₑ": "over 50", "hole_masses_by_direction_mₑ": {"along a": 20, "normal to the ab plane": "over 50", "along b": "over 50"}, "hole_density_of_states_mass_mₑ": 13, "effective_density_of_valence_states_at_300_K_per_cm3": 1.1e+21, "distance_to_the_next_valence_band_of_its_spin_eV": 0.66}, "structure": {"cell": {"a": 7.408, "b": 12.714, "c": 8.37, "beta": 107.3}, "sites": [["Rb", "4g", 0, 0.1688, 0], ["Pa", "2c", 0, 0, 0.5], ["Pu", "4h", 0, 0.334, 0.5], ["Se", "4i", 0.2592, 0, 0.3045], ["Se", "8j", 0.2292, 0.1637, 0.6957]], "relaxed_in": "r²SCAN+rVV10", "starting_structure": "a calculated one from the Alexandria database"}, "ground_state": {"method": "r²SCAN+rVV10", "program": "dft", "energy_above_hull_meV_per_atom": 14, "magnetic_order": "antiferromagnetic"}, "notes_on_the_results": {"notes": ["Electrons: 13.2 mₑ along a, 20.8 along b and 590 normal to the ab plane, with a harmonic mean of 23.9. Their density-of-states mass, with all bands and valleys, is 11.9 mₑ. At the edge's own wavevector, the next band of its spin lies 0.13 eV higher. Among the states within 0.1 eV of the edge, that vertical distance falls to zero.", "Holes: 19.8 mₑ along a, 480 normal to the ab plane and 1200 along b, with a harmonic mean of 56. Their density-of-states mass, with all bands and valleys, is 12.8 mₑ. At the edge's own wavevector, the next band of its spin lies 0.69 eV lower. Among the states within 0.1 eV of the edge, that vertical distance falls to about 0.66 eV.", "The gap of these bands, 0.21 eV, is well under HSE06's, 2.22, so their edges may be other states than the real ones, or have other shapes.", "The magnetic cell is twice as large as the crystal's primitive cell. That folds the bands, so the next band can be the same one, brought from another wavevector.", "The remaining notes are on the crystal's structure and ground state.", "The ground state's band edges weren't searched for again with spin–orbit coupling, so its gap with that may be too wide."], "on_the_method": {"known_error": "We have no test on magnets or on bands as narrow as its electrons' and holes', whose masses depend strongly on the functional, and whose real carriers often hop as small polarons."}}, "run_times": {"this_property": ["r²SCAN+rVV10 single point with band energies, 4 runs (22 atoms, 60 k-points, spin-polarised): from 3.5 min (bands at 32 k-points) to 12 min (bands at 320 k-points) on 16 vCPUs (Intel Xeon), summing to 30 min.", "BoltzTraP2, band interpolation and Boltzmann transport (22 atoms, 10 bands, 104 irreducible k-points): 3 s on 4 vCPUs (AMD EPYC).", "Together these used 8.0 vCPU-hours."]}}